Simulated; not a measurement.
{"formula": "V4O7", "space_group": "P-1", "property": "the band gap in the modified Becke–Johnson potential, a semilocal stand-in for a hybrid", "method": {"name": "the mBJ potential, starting from the crystal as relaxed in r²SCAN+U (U = 1 eV on V)", "program": "VASP 6.6.1", "run_in": "mBJ", "in_general": "Tran and Blaha's potential (2009) is made for gaps. It is self-consistent on the ground state's structure and magnetic order, without spin–orbit coupling. In our tests against measured gaps, it erred by 0.2 eV without bias for 29 common s–p semiconductors, where r²SCAN was 0.55 too low. mBJ averaged 0.7 too low for wide-gap insulators, 0.4 for empty d shells and 1.3 for copper(I). Open d shells can be far off. VASP gives the potential and its levels, and our own scripts find the band edges.", "caveats": ["The authors of mBJ fitted its two parameters to the measured band gaps of 23 solids, and this crystal may have been among them."]}, "caution": "Some of these results are doubtful; see the notes after them.", "structure": {"cell": {"a": 5.553, "b": 6.854, "c": 6.966, "alpha": 63.31, "beta": 71.54, "gamma": 76.48}, "sites": [["V", "2i", 0.193, 0.0972, 0.2565], ["V", "2i", 0.1868, 0.102, 0.7542], ["V", "2i", 0.2754, 0.6319, 0.5925], ["V", "2i", 0.2776, 0.6259, 0.0893], ["O", "2i", 0.03, 0.1689, 0.0155], ["O", "2i", 0.0852, 0.4001, 0.2513], ["O", "2i", 0.1656, 0.7726, 0.302], ["O", "2i", 0.2008, 0.944, 0.5727], ["O", "2i", 0.3576, 0.3294, 0.5929], ["O", "2i", 0.4041, 0.525, 0.8496], ["O", "2i", 0.4528, 0.8902, 0.8708]], "relaxed_in": "r²SCAN+U (U = 1 eV on V)", "starting_structure": "a measured one from the Crystallography Open Database"}, "values": {"band_gap_in_mBJ_in_eV": 1.41, "excess_of_the_least_direct_gap_over_the_band_gap_in_mBJ_in_eV": 0.11}, "notes_on_the_results": {"notes": ["Band gap in mBJ, by VASP, on the structure and in the magnetic order that r²SCAN+U gave: 1.41 eV, indirect, from the zone-boundary point k = (0, 0, 0.5) to the zone-boundary point k = (0.5, 0, 0.5). Both edges belong to the majority spin. The least direct gap within one spin is 1.51 eV, at a point near k = (0.09, −0.07, 0.49). It has no U, but was started by a run in r²SCAN with one, in the ground state's filling of the d orbitals, and ended with markedly different occupations. Here k is in the reciprocal axes of the conventional cell.", "The potential's strength c, which follows from the cell's mean of |∇ρ|/ρ, is 1.43. Becke and Johnson's own potential has c = 1.", "Band gap in r²SCAN+U itself, by our DFT code in the ground state: 0.28 eV, indirect, from the zone-boundary point k = (0, 0, 0.5) to the zone-boundary point k = (0.5, 0, 0).", "Moments within atomic spheres in mBJ: V 0.78 to 1.46 μB (r²SCAN+U has 0.89 to 1.43)."], "on_the_method": {"caveats": ["The run that gave this gap has no U, but was started by a run in r²SCAN with one, in the ground state's filling of the d orbitals, and ended with markedly different occupations."]}}, "run_times": {"this_calculation": ["VASP, mBJ ground state and band-edge search, including its r²SCAN+U start (22 atoms, 96 k-points, spin-polarised): 98 min on 16 vCPUs (Intel Xeon)."]}}